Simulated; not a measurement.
{"formula": "ScIr3", "space_group": "Pm-3m", "property": "electron–phonon coupling and superconductivity", "method": {"name": "Harmonic phonons and their coupling to the electrons by linear response in PBEsol, with spin–orbit coupling, and then the isotropic Eliashberg equations, with an assumed μ* of 0.13, the conventional value (arXiv:cond-mat/9604124), which we take at the phonons' root mean square energy", "program": "dft", "known_error": "In our tests on 11 heavy superconductors it gave 0.4 to 3.4 times the measured transition temperatures, and typically 0.8 times."}, "notes": ["The mesh of phonons stands for a supercell 12 Å wide. The electrons' smearing of 0.4 eV, with which the phonons were calculated, can hide a weak charge-density wave. For the sums over the Fermi surface, the phonons and their coupling were interpolated onto a much denser mesh.", "Spin fluctuations are left out, and if they are strong here they would lower the transition, or remove it.", "Our own script gets the gap at 0 K, which is Δ and not 2Δ, from the isotropic transition by Mitrović's fit, the coherence length from that gap, and the penetration depth from λ and the plasma energy, as means over directions for a crystal without defects.", "It's in PBEsol since the DFT code's linear response in r²SCAN doesn't take spin–orbit coupling."], "caution": "Some of these results are doubtful; see the notes after them.", "values": {"electron_phonon_coupling_lambda": 0.71, "lambda_by_the_element_that_moves": {"Sc": 0.09, "Ir": 0.62}, "three_lowest_branches_share_of_lambda_percent": 34, "most_strongly_coupled_share_of_the_zone_that_gives_half_of_lambda_percent": 45, "superconducting_temperature_K": 4.7, "superconducting_temperature_at_other_mu_star_K": {"0.10": 6.3, "0.16": 3.3}, "superconducting_temperature_anisotropic_K": 4.9, "superconducting_temperature_by_mcmillans_formula_K": 4.9, "superconducting_temperature_by_allen_and_dynes_formula_K": 5.1, "superconducting_gap_meV": 0.73, "gap_spread_percent": 33, "london_penetration_depth_nm": 45, "coherence_length_nm": 66, "sommerfeld_coefficient_with_phonon_enhancement_mJ_per_K2_per_mol_of_formula_units": 19, "states_of_both_spins_at_fermi_level_per_eV_per_atom": 1.19, "plasma_energy_eV": 5.7, "root_mean_square_fermi_speed_1e6_m_per_s": 0.39, "coupling_weighted_logarithmic_mean_phonon_energy_meV": 15, "coupling_weighted_root_mean_square_phonon_energy_meV": 17, "lambda_times_mean_square_phonon_energy_meV2": 210, "phonon_energy_below_which_half_of_lambda_lies_meV": 15, "highest_phonon_energy_meV": 33}, "structure": {"cell": {"a": 3.918}, "sites": [["Sc", "1a", 0, 0, 0], ["Ir", "3c", 0, 0.5, 0.5]], "relaxed_in": "r²SCAN", "starting_structure": "a calculated one from the Materials Project"}, "ground_state": {"method": "r²SCAN", "program": "dft", "energy_above_hull_meV_per_atom": 6, "magnetic_order": "none"}, "notes_on_the_results": {"notes": ["The values aren't for the structure given, but for the one to which it relaxes again in PBEsol without spin–orbit coupling, where its volume is 1.7% smaller.", "The density of states is averaged over much less than 0.1 eV, and a mean over that range differs from it.", "The anisotropic transition temperature is from equations that let the gap vary over the Fermi surface, and follow the density of states away from the Fermi level. At a quarter of that temperature, the middle 90% of the states at the Fermi level have gaps of 0.61 to 0.85 meV, a spread of 33% of their mean.", "With an eighth of the points on the mesh for the Fermi surface, λ comes out 5% lower, and the transition 0.7 K lower. The full mesh's density of states is within 3% of the converged one. The phonons' own mesh wasn't refined. The phonons were calculated directly at none of the wavevectors that would double the primitive cell, so an instability there could be missed."]}, "run_times": {"this_property": ["PBEsol single point (4 atoms, 128 k-points): 2 s on 4 vCPUs (Intel Xeon 6975P-C).", "PBEsol relaxation, 2 runs (4 atoms): 7 s (686 k-points, 5 steps) and 9 s (3,456 k-points, 3 steps) on 4 vCPUs (Intel Xeon).", "PBEsol+SOC DFPT electron–phonon coupling with its ground state, Boltzmann resistivity and Eliashberg equations (4 atoms, 9×9×9 k-mesh, 3×3×3 q-mesh, 26×26×26 fine k- and q-mesh): 16 min on 60 vCPUs (Intel Xeon).", "Together these used 16 vCPU-hours."]}}